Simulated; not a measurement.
{"formula": "SrPt2InGe", "space_group": "P2_1/m", "property": "optical response and colour of a metal", "method": {"name": "r²SCAN", "program": "dft", "known_error": "In our tests on 21 metals, its reflectance near 633 nm missed the measured one by 4 percentage points in the median, but by 19 to 28 in copper, TiN and AuAl₂, and in an earlier test by 38 in VN."}, "notes": ["The spectrum is that of independent particles, without local fields or spin–orbit coupling. The free electrons' damping isn't calculated, but taken as 0.1 eV. The transitions between bands are smeared by 0.1 eV, and their lifetimes, which would smooth peaks and dips, are left out.", "A reflectance is a flat surface's at normal incidence, and the colour is that of its mirror reflection in daylight. They and ε are means over polarisations. The film is free-standing and has that mean ε, and the sunlight is AM1.5G. The sphere is far smaller than the wavelength, and a value for a range is a mean over photon energy.", "The lowest plasmon is taken as the first energy at which ε₁ rises through zero with an ε₂ under 2, or under 5 if that zero is sharp. The strongest peak of energy loss can lie far higher. Over 8 eV ε₁ often grazes zero, so the plasmon can be many eV wide, and another zero could have counted. Its energy hasn't been tested against measurement."], "structure": {"cell": {"a": 4.58, "b": 4.477, "c": 10.411, "beta": 90.75}, "sites": [["Sr", "2e", 0.2502, 0.25, 0.235], ["Pt", "2e", 0.2582, 0.25, 0.6538], ["Pt", "2e", 0.7971, 0.25, 0.0052], ["In", "2e", 0.7532, 0.25, 0.502], ["Ge", "2e", 0.2857, 0.25, 0.8904]], "relaxed_in": "r²SCAN", "starting_structure": "a calculated one from the Open Quantum Materials Database"}, "values": {"unscreened_plasma_energy_of_free_electrons_eV": 4.54, "least_unscreened_plasma_energy_over_polarisations_eV": 4.01, "polarisation_of_plasmon_and_onset": "in the direction in which the crystal conducts best", "lowest_plasmon_eV": 12.8, "interband_onset_eV": null, "reflectance_percent": {"450 nm": 50, "550 nm": 62, "633 nm": 60, "650 nm": 60}, "permittivity_at_633_nm": {"ε1": -6.4, "ε2": 14}, "interband_ε2": {"0.5 eV": 58, "0.75 eV": 38, "1 eV": 32, "1.25 eV": 25, "1.5 eV": 21, "2 eV": 14, "3 eV": 8.0, "5 eV": 5.9}, "plasmonic_quality_−ε1/ε2_at_633_nm": 0.46, "colour_CIELAB": {"L*": 82, "a*": -6, "b*": 10, "C*": 12}, "sunlight_absorbed_by_an_opaque_piece_percent": 37, "daylight_through_a_10_nm_film_percent": 32, "width_of_hyperbolic_range_eV": 0.0, "absorption_of_a_small_sphere_in_water_um2_per_um3": {"400 to 700 nm": 26, "700 to 1350 nm": 5.8}, "mean_interband_ε2_from_800_to_2500_nm": 33}, "ground_state": {"method": "r²SCAN", "program": "dft", "energy_above_hull_meV_per_atom": 0, "magnetic_order": "none"}, "notes_on_the_results": {"notes": ["The free electrons' plasma energy is 4.54 eV (5.1 along b, 4.5 at 15° from a and 4.0 at 16° from c). The plasmon is given for light polarised in the direction in which the crystal conducts best. That polarisation's ε₁ first rises through zero at 4.45 eV, but with an ε₂ of 5.1 that is too damped to count as a plasmon. The lowest zero that is sharp, or has little loss, is the plasmon at 12.80 eV.", "Up to 8 eV, the mean ε₂ of the transitions between bands has a local peak of 6.3 at 5.2 eV. For light polarised in the direction in which the crystal conducts best, the ε₂ of the transitions between bands is already over 1 at 0.3 eV, the lowest energy that is looked at, so no onset is given. A clear window, in which it stays under 1 just above the plasmon, is looked for only where the plasmon lies under 5 eV.", "At 633 nm, by axis, ε is −17 + 13i along c, −3.1 + 13i along b and 0.36 + 16i along a. Depending on the polarisation, the reflectance runs from 50 to 76%, a contrast of 26 points.", "Between 0.5 and 5 eV, a small sphere of it in water absorbs with its most prominent peak at 2.76 eV, where its cross-section for each volume is 50 μm² per μm³ and ε is −3.5 + 3.4i for the polarisation that absorbs most. The sphere's plasmon needs ε₁ near −3.5 and a small ε₂.", "From 3.74 eV to 4.65 eV, ε₁ is negative for one polarisation and positive for another, and that is the widest of several such stretches. But to count as hyperbolic it has to be larger in size than ε₂ in both, and no such range is 0.05 eV wide. Within that stretch it comes nearest at 4.19 eV, where ε is −1.3 + 5.9i along a and 0.99 + 4.5i along c."]}, "run_times": {"this_property": ["r²SCAN single point with independent-particle optics (10 atoms, 294 k-points, 147-point k-mesh for the optics, 169 bands, k·p interpolation between the k-points): 39 s on 16 vCPUs (AMD EPYC)."]}}